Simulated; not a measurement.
{"formula": "MnPtAl", "space_group": "P6_3/mmc", "property": "magnetic ground state among collinear orders", "method": {"name": "r²SCAN", "program": "dft", "known_error": "On metals of V to Ni other than oxides and halides in our tests, it told rightly whether a magnet has a net moment or is an antiferromagnet in 82 of 96, made strong magnets' net moments 14% too large on average, and gave moments to 13 of 22 that have no magnetic order."}, "notes": ["The moments are spins alone, and a site's is that within a sphere whose radius is about 0.4 of its atom's shortest bond.", "The values with spin–orbit coupling rest on a further run, with no atom moved and the spins started along c. All the others leave it out.", "Moments that are too large can reverse the polarisation's sign, as they do in iron.", "In our tests r²SCAN made most magnetic metals' net moments too large, a few by over half. A weak moment can be several times too large, and even a large one may not be real.", "r²SCAN's large moments on Mn made several metals' volumes over 5% too large in our tests."], "caution": "Some of these results are doubtful; see the notes after them.", "structure": {"cell": {"a": 4.328, "c": 5.506}, "sites": [["Mn", "2a", 0, 0, 0], ["Pt", "2c", "1/3", "2/3", 0.25], ["Al", "2d", "1/3", "2/3", 0.75]], "relaxed_in": "r²SCAN", "starting_structure": "a calculated one from the Materials Project"}, "values": {"magnetic_order": "ferromagnetic", "kind_of_order_is_decided_in_this_method": true, "net_moment_μB_per_formula_unit": 4.01, "magnetisation_T": 1.05, "site_moments_μB": {"Mn": 3.96, "Pt": 0.14, "Al": -0.07}, "spin_polarisation_at_fermi_level_percent": -1, "with_spin_orbit": {"sizes_of_spin_moments_μB": {"Mn": 3.95}, "net_spin_moment_μB_per_formula_unit": 3.97}, "without_it_on_the_same_k_points": {"sizes_of_spin_moments_μB": {"Mn": 3.95}, "net_spin_moment_μB_per_formula_unit": 3.97}, "list_of_orders": [{"order": "parallel spins", "energy_meV_per_magnetic_atom": 0}, {"order": "spins opposed in half of the Mn–Mn pairs at 2.75 Å and none at 4.33 Å", "energy_meV_per_magnetic_atom": 4.0}, {"order": "spins opposed in all of the Mn–Mn pairs at 2.75 Å and none at 4.33 Å", "energy_meV_per_magnetic_atom": 4.9}, {"order": "spins opposed in none of the Mn–Mn pairs at 2.75 Å and 1/3 at 4.33 Å", "energy_meV_per_magnetic_atom": 11.5}]}, "measured": ["The measured magnetic order is antiferromagnetic, by neutron diffraction (Brück et al., Journal of Magnetism and Magnetic Materials, 1996).", "A real order can be non-collinear, or repeat over a longer distance than any of the few arrangements that are calculated."], "ground_state": {"method": "r²SCAN", "program": "dft", "energy_above_hull_meV_per_atom": 0}, "notes_on_the_results": {"notes": ["By their coarse meshes of k-points, the list's energies can be several meV off.", "The polarisation is averaged over about 0.1 eV, and is negative since it favours the minority spin.", "This is the lowest state found from seven collinear starts. The list's distances and energies, per Mn, are from rougher runs with fewer k-points, on the structure relaxed from parallel spins. With the full k-points, and relaxed only where that promised a gain, the best other state lies 5.0 meV per Mn higher. The list leaves out further states, from +43 up."]}}